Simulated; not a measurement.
{"formula": "V4Mn5Ru", "space_group": "P4/mmm", "property": "magnetocrystalline anisotropy and orbital moments", "method": {"name": "r²SCAN with spin–orbit coupling, in the projected form, by second variation, summed by tetrahedra", "program": "dft", "known_error": "On 20 ferromagnetic metals in our tests, given their measured structures and orders, it had the measured easy direction for 16 and the anisotropy constant within a factor of two for 10, but another order can reverse its sign. r²SCAN has no unique form for spins that can tilt. On 60 random magnets with small cells, in the DFT code but with smearing, older PAW data and coarser k-meshes, the spin–orbit part in its multicollinear form, which we trust less, differed from the projected form's by a median of 21%, and had the other sign for 6. In the projected form, second variation came within 10% of self-consistent runs for 56 of the 58 of those that had both."}, "notes": ["The anisotropy field is 2K/M, the magnetic hardness is √(K/μ₀M²), and the bound on the energy product is for a coercivity as large as that field.", "The anisotropy is for 0 K, and includes the dipolar energy. We haven't tested the orbital moments against measurements.", "The remaining notes are on the crystal's structure and ground state.", "r²SCAN can give a metal moments that are too large, or that the real one lacks, and can choose the wrong order.", "r²SCAN's large moments on V or Mn made several metals' volumes over 5% too large in our tests."], "structure": {"cell": {"a": 2.992, "c": 14.934}, "sites": [["V", "2g", 0, 0, 0.0995], ["V", "2g", 0, 0, 0.2988], ["Mn", "1c", 0.5, 0.5, 0], ["Mn", "2h", 0.5, 0.5, 0.1996], ["Mn", "2h", 0.5, 0.5, 0.3988], ["Ru", "1b", 0, 0, 0.5]], "relaxed_in": "r²SCAN", "starting_structure": "a calculated one from the Alexandria database"}, "values": {"anisotropy_constant_MJ_per_m3": 1.43, "anisotropy_energy_meV_per_magnetic_atom": 0.13, "easy_axis": "c", "direction_is_clear_of_the_k_point_error": true, "anisotropy_field_T": 10, "magnetic_hardness_parameter": 3.76, "bound_on_the_energy_product_kJ_per_m3": 25, "spin_magnetisation_T": 0.36, "orbital_moments_μB": {"spins along c": {"V1": -0.026, "V2": -0.022, "Mn1": 0.01, "Mn2": 0.01, "Mn3": 0.024, "Ru": 0.096}, "spins along a": {"V1": -0.025, "V2": -0.022, "Mn1": 0.01, "Mn2": 0.01, "Mn3": 0.019, "Ru": 0.045}}}, "ground_state": {"method": "r²SCAN", "program": "dft", "energy_above_hull_meV_per_atom": 38, "magnetic_order": "ferrimagnetic"}, "notes_on_the_results": {"notes": ["In the calculated order, spins are opposed in all of the Mn2–V2 pairs at 2.58 Å and in all of the Mn1–V1 pairs at 2.58 Å. An element's sites are numbered as they come in the structure. The real crystal's pattern can be another.", "Spin–orbit coupling is added to the collinear state by second variation. In r²SCAN the spin moments within atomic spheres are V1 −2.01, V2 −2.07, Mn1 2.68, Mn2 2.66, Mn3 3.19, Ru −0.23 μB. The magnetic atoms are taken to be those of V1, V2, Mn1, Mn2 and Mn3.", "The easy axis is c. Spins at right angles to it, along a, cost 0.132 meV per magnetic atom more, so K = 1.43 MJ/m³, to within about 0.05 from the k-points and how they are summed.", "In meV per magnetic atom, the energy along a less that along c is made of +0.149 from spin–orbit coupling in second variation with smearing, −0.008 from removing the smearing and −0.008 from the dipolar fields between the atoms (without a sample's shape). Half the change in each element's spin–orbit energy is V +0.001, Mn −0.022, Ru +0.170. That splits what two elements cause together equally between them, and would add up to the first part if second order were exact.", "Orbital moments are means over a site's atoms, projected on orthogonalised (Löwdin) atomic orbitals, in second variation, and positive where parallel to the atom's spin.", "The dipolar part is summed over the spin density of the run without spin–orbit coupling. It leaves out each atom's field on itself, taking an atom to be all the points that lie nearest to it.", "In its projected form, r²SCAN sees the spin density only along the direction that is being tested, so a tilt of the spins away from that direction has no exchange field.", "The finest k-mesh has 4,056 points. The directions' energies are summed on it by tetrahedra, which have no smearing but converge more slowly with the k-mesh. The density, the spin and orbital moments and the elements' shares have a Gaussian smearing of 0.1 eV. The PAW data and the cutoff, of 528 eV, are the defaults of the DFT code."]}, "run_times": {"this_property": ["r²SCAN single point (10 atoms, 507 k-points, spin-polarised): 48 s on 4 vCPUs (Intel Xeon).", "NumPy and SciPy, dipolar sum over the spin density: 9 s on 4 vCPUs (Intel Xeon).", "r²SCAN single point with force-theorem magnetic anisotropy, continued from the converged state (10 atoms, 507 k-points, 4,056-point k-mesh for the non-self-consistent bands, spin-polarised): 11 min on 4 vCPUs (Intel Xeon).", "Together these used 50 vCPU-minutes."]}}